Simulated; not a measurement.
{"material": "amorphous HfAl₂O₅", "defect": "Sn in place of Al", "method": "These results are calculated by density functional theory, in the hybrid HSE06 unless a key names another functional. The film is modelled by 6 periodic cells, with no surface, which were chosen from 8 for a low energy and a wide gap. First the learned potential PET-MAD-S 1.6 quenched them from the melt at about 70 K/ps, with springs to keep hot anions from pairing. r²SCAN then aged each by keeping whichever of over 100 local disturbances lowered it, and r²SCAN+rVV10 relaxed it to zero stress. Plain r²SCAN then relaxed its atoms once more. Each site is a random Al atom of a cell. The film only relaxes about the defect, and isn't melted or annealed with it, so an impurity that was there during growth may be bonded otherwise. Our plane-wave PAW DFT code relaxed each charge at fixed volume and spin, first in r²SCAN (500 eV) from distorted starts and from the neighbouring charges' structures, and then in HSE06 (450 eV) from the best of those, at the k-point (¼, ¼, ¼), with Γ too for the band edges. Spin–orbit coupling and zero-point motion are left out. Charged cells have Kumagai and Oba's correction, and vertical levels that of Gake et al., both in our own code, with the film's dielectric constants from perturbation theory in r²SCAN, at Γ in one to three of its cells.", "known_error": "In our tests, mostly on vacancies, H and main-group guests in oxides and nitrides, a site's thermodynamic level in HSE06 moved by 0.05 eV in VASP at the same structures (root mean square), by 0.2 in a cell four times as large, and by 0.2 with 60% more starts, which moved a mean of six sites by 0.1. Most hardly moved, and a few by 1 eV or more. Those starts moved HSE06's vertical levels by 0.4 eV, and formation energies in both HSE06 and r²SCAN by 0.2, apart from two sites in Si₃N₄. Where we compared them, HSE06's gaps of such cells lay from about 1.5 eV under measured ones (SiO₂ and AlN) to about 1 over (Nb₂O₅), so whether a level near an edge is in a real film's gap isn't settled.", "check_against_measurements": "In HSE06, eleven vertical levels in amorphous oxides were 0.9 eV from measured absorption, photoemission and detrapping energies (root mean square), which misses our bar of 0.6, though an absorption also has the attraction that these leave out. The error in a change was 1.2 eV, against 2.1 for predicting none. HSE06's thermodynamic levels in two silicate glasses failed against redox potentials in melts: under 80% of pairs were in order, and changes were worse than predicting none. A melt compensates each charge and these cells don't, and the errors follow the defect's charge, by about 1 eV for each unit.", "definitions": "A level is the Fermi level at which two relaxed charges are equal in energy, whatever barrier lies between them. A vertical level keeps the atoms of its first charge, and has no attraction between electron and hole. Each method's edges are its own highest filled and lowest empty levels of the same cell with nothing added. They can be tail states, and they and the film's own traps can lie on the miscoordinated atoms that a fast quench leaves. U is the level at which a charge gains an electron less that at which it loses one. It is given only at sites where every carrier is on or beside the defect, and the spin on the Sn changes in both steps with no bond between anions made or broken, so its mean needn't be the difference of the mean levels. A carrier counts as spread if under about half of it lies in a sphere of 15 atoms' volume. So small a cell can't hold a shallow, hydrogen-like state. A state with no unpaired electron is spin-restricted. Each method has its own state of each charge, which is the lowest that it found, except that one with a spread carrier has to be 0.7 eV lower to count, and one with a carrier trapped elsewhere 0.5 eV. Charges that weren't tried can be lower, as the film itself can trap further carriers. A bond is any contact within 0.45 Å of the covalent radii's sum that no third atom bridges at over 80°. Formation energies have the Fermi level at the method's own valence edge, and exchange atoms with grey Sn and fcc Al. They leave out what the glass itself gained, where undoing the defect shows a gain. If the Sn held all the change, its formal valence would be the charge plus 3. An atom's spin or share is that in its Voronoi cell.", "charges_tried": ["+1", "0", "−1"], "site": "2 of 6", "place_angstrom": [5.91, 1.43, 9.15], "bonds_of_the_Al_that_was_there_in_r2scan": "O at 1.71, O at 1.76, O at 1.80, O at 1.83, O at 2.09 Å", "the_host_cells_atoms_by_number_of_bonds_in_r2scan": {"Al": {"4": 13, "5": 8, "6": 7}, "Hf": {"6": 6, "7": 7, "8": 1}, "O": {"2": 2, "3": 49, "4": 19}}, "structure_before_relaxing_made_from_the_r2scan_host": {"lattice_angstrom": [[10.732, -0.236, -0.228], [-0.23, 10.615, 0.02], [-0.227, 0.023, 10.949]], "positions_angstrom": {"Al1": [4.7, 9.43, 9.65], "Al2": [2.92, 1.14, 8.83], "Al3": [5.49, 3.4, 0.52], "Al4": [5.31, 6.59, 3.25], "Al5": [2.24, 4.52, 8.93], "Al6": [5.73, 9.26, 7.14], "Al7": [6.22, 8.2, 0.74], "Al8": [2.58, 7.55, 4.81], "Al9": [5.25, 9.54, 4.17], "Al10": [9.05, 7.23, 0.06], "Al11": [7.95, 2.32, 3.15], "Al12": [4.5, 2.11, 3.25], "Al13": [7.86, 7.38, 3.32], "Al14": [5.04, 6.18, 6.59], "Al15": [9.43, 2.27, 7.7], "Al16": [-0.6, 1.37, 5.15], "Al17": [4.65, 0.27, 1.13], "Al18": [2.67, 4.89, 3.55], "Al19": [5.08, 3.78, 8.22], "Al20": [10.55, 3.86, 3.59], "Al21": [0.62, 2.43, 10.45], "Al22": [8.09, 4.91, 1.52], "Al23": [1.06, 1.83, 2.57], "Al24": [8.66, 4.99, 9.36], "Al25": [5.43, 4.01, 4.84], "Al26": [6.66, 6.83, 8.88], "Al27": [0.74, 5.28, 6.14], "Hf28": [8.53, -0.19, 9.1], "Hf29": [0.55, 10.45, 7.16], "Hf30": [2.9, 3.01, 6.3], "Hf31": [6.69, 1.67, 5.87], "Hf32": [3.79, 6.57, 0.07], "Hf33": [2.6, 7.97, 8.03], "Hf34": [10.46, 7.96, 4.89], "Hf35": [9.47, 9.7, 1.72], "Hf36": [1.23, 9.52, 10.48], "Hf37": [2.37, 10.08, 3.18], "Hf38": [0.43, 5.35, 0.76], "Hf39": [8.85, 2.06, 0.38], "Hf40": [9.8, 7.6, 8.19], "Hf41": [8.47, 5.2, 6.17], "O42": [7.37, 1.32, 10.04], "O43": [5.61, 3.12, 9.79], "O44": [8.56, 1.0, 2.12], "O45": [9.34, 3.96, -0.15], "O46": [6.26, 10.12, 8.63], "O47": [1.96, 6.53, 0.77], "O48": [9.52, 6.05, 1.44], "O49": [4.96, 7.33, 1.59], "O50": [9.13, 8.64, 3.42], "O51": [10.24, 9.81, 8.72], "O52": [1.07, 6.51, 4.94], "O53": [5.51, 7.72, 10.0], "O54": [2.69, 1.59, 3.19], "O55": [4.2, 3.96, 3.42], "O56": [10.38, 6.22, 6.79], "O57": [1.9, 4.11, 4.96], "O58": [4.45, 4.78, 0.48], "O59": [4.18, 9.16, 7.9], "O60": [0.35, -0.11, 5.1], "O61": [10.02, 4.21, 5.24], "O62": [8.95, 3.92, 7.9], "O63": [4.89, 0.15, 2.99], "O64": [1.16, 4.1, 10.24], "O65": [5.64, 5.45, 8.22], "O66": [8.44, 1.53, 4.71], "O67": [5.61, 9.82, 0.44], "O68": [3.46, 6.46, 3.61], "O69": [-0.24, 8.7, 0.62], "O70": [7.01, 5.95, 2.56], "O71": [1.09, 4.65, 2.64], "O72": [3.33, 3.12, 8.55], "O73": [2.4, 1.25, 7.08], "O74": [1.44, 8.68, 6.45], "O75": [8.18, 8.29, 9.41], "O76": [8.15, 6.2, 7.97], "O77": [7.16, 3.35, 1.19], "O78": [6.3, 2.51, 3.73], "O79": [7.91, 8.2, 1.21], "O80": [7.03, 3.76, 5.82], "O81": [9.57, 8.8, 6.56], "O82": [0.73, 0.12, 2.37], "O83": [0.29, 2.5, 1.15], "O84": [4.73, 2.02, 1.36], "O85": [9.45, 0.06, -0.01], "O86": [5.92, 10.25, 5.67], "O87": [3.42, 6.95, 6.39], "O88": [2.99, 6.09, 9.05], "O89": [5.65, 2.14, 7.56], "O90": [9.93, 6.18, 9.88], "O91": [-0.16, 1.77, 6.82], "O92": [1.49, 4.33, 7.38], "O93": [4.53, 2.18, 5.2], "O94": [6.24, 8.18, 3.67], "O95": [9.89, 1.83, 9.33], "O96": [4.4, 0.63, 9.7], "O97": [8.98, 3.76, 2.75], "O98": [2.82, 10.04, 1.22], "O99": [1.99, 10.06, 8.61], "O100": [8.11, 1.12, 7.39], "O101": [6.15, 7.59, 7.14], "O102": [7.46, 5.95, 10.43], "O103": [1.76, 1.18, 10.21], "O104": [3.13, 8.56, 10.18], "O105": [1.31, 8.53, 3.74], "O106": [0.9, 7.92, 9.18], "O107": [0.13, 2.37, 3.92], "O108": [3.63, 9.02, 4.52], "O109": [5.69, 5.81, 4.9], "O110": [8.69, 6.62, 4.74], "O111": [4.43, 4.34, 6.48], "Sn112": [5.91, 1.43, 9.15]}}, "gap_in_hse06_ev": 5.89, "gap_in_r2scan_ev": 4.81, "levels": [{"charges": "+1/0", "above_valence_edge_in_hse06_ev": 4.66, "below_conduction_edge_in_hse06_ev": 1.22, "above_valence_edge_in_r2scan_ev": 3.75}, {"charges": "0/−1", "above_valence_edge_in_hse06_ev": 2.29, "below_conduction_edge_in_hse06_ev": 3.59, "above_valence_edge_in_r2scan_ev": 1.42}, {"charges": "+1/−1", "above_valence_edge_in_hse06_ev": 3.48, "below_conduction_edge_in_hse06_ev": 2.41, "above_valence_edge_in_r2scan_ev": 2.59}], "vertical_levels": [{"from_charge": "0", "to_charge": "+1", "above_valence_edge_in_hse06_ev": 2.11, "below_conduction_edge_in_hse06_ev": 3.78}, {"from_charge": "0", "to_charge": "−1", "above_valence_edge_in_hse06_ev": 5.09, "below_conduction_edge_in_hse06_ev": 0.8}, {"from_charge": "−1", "to_charge": "0", "above_valence_edge_in_hse06_ev": 0.55, "below_conduction_edge_in_hse06_ev": 5.34}], "u_by_charge_in_hse06_ev": {"0": -2.37}, "states_in_hse06": [{"charge": "+1", "unpaired_electrons": 0, "lowest_of_the_charges_tried_at_fermi_levels": "below 3.48 eV", "formation_energy_in_r2scan_ev": 3.3, "correction_included_in_hse06_ev": 0.31, "bonds_of_the_added_Sn": "O at 1.92, O at 1.94, O at 1.97, O at 2.09, O at 2.12, O at 2.17 Å", "unpaired_electrons_tried_in_either_method": [0], "starts": {"HSE06": 1, "r²SCAN": 12}, "largest_force_ev_per_angstrom": 0.006, "relaxed_positions_of_atoms_that_moved_over_0.15_angstrom": {"Al5": [2.04, 4.52, 8.92], "Al12": [4.49, 2.2, 3.13], "Al15": [9.25, 2.3, 7.74], "Al19": [4.66, 4.5, 9.11], "Al25": [5.31, 4.2, 4.86], "Hf28": [8.6, -0.28, 9.23], "Hf30": [3.08, 3.07, 6.46], "Hf31": [6.46, 1.74, 5.68], "O42": [7.32, 1.14, 10.25], "O43": [5.83, 3.26, 9.67], "O47": [1.99, 6.34, 0.78], "O55": [4.29, 4.1, 3.26], "O58": [4.64, 4.78, -0.02], "O65": [5.6, 5.65, 8.25], "O72": [3.33, 3.27, 8.72], "O73": [2.21, 1.41, 7.23], "O78": [6.3, 2.28, 3.59], "O80": [6.95, 3.8, 5.69], "O88": [3.06, 5.95, 9.03], "O89": [5.04, 1.77, 7.22], "O91": [-0.44, 1.61, 6.92], "O93": [4.48, 2.39, 5.01], "O100": [7.7, 1.46, 7.53], "O111": [4.39, 4.55, 6.39], "Sn112": [6.03, 1.49, 8.84]}}, {"charge": "0", "unpaired_electrons": 1, "carriers": "on or beside the defect", "formation_energy_in_r2scan_ev": 7.05, "bonds_of_the_added_Sn": "O at 1.94, O at 2.03, O at 2.06, O at 2.14, O at 2.23 Å", "atoms_with_most_spin": [{"atom": "Sn112", "spin": 0.37}, {"atom": "O89", "spin": 0.19, "from_the_added_atom_angstrom": 2.0, "bonds": "Al at 1.79, Sn at 2.03, Hf at 2.04 Å"}, {"atom": "O96", "spin": 0.12, "from_the_added_atom_angstrom": 2.1, "bonds": "Al at 1.82, Al at 1.94, Al at 2.03, Sn at 2.14 Å"}], "other_minima": [{"uncorrected_energy_over_this_in_hse06_ev": 0.24, "unpaired_electrons": 1}], "unpaired_electrons_tried_in_either_method": [1], "starts": {"HSE06": 2, "r²SCAN": 18}, "largest_force_ev_per_angstrom": 0.016, "relaxed_positions_of_atoms_that_moved_over_0.15_angstrom": {"Al14": [5.03, 6.35, 6.59], "Al19": [5.07, 4.02, 8.24], "Al25": [5.34, 4.19, 4.92], "Hf31": [6.67, 1.75, 5.74], "O46": [6.32, 9.93, 8.71], "O65": [5.6, 5.65, 8.22], "O78": [6.32, 2.12, 3.64], "O80": [7.07, 3.88, 5.39], "O89": [6.09, 2.82, 7.39], "O96": [4.27, 0.54, 9.93], "O109": [5.63, 5.97, 4.92], "O111": [4.37, 4.5, 6.48], "Sn112": [5.88, 1.43, 8.85]}}, {"charge": "−1", "unpaired_electrons": 0, "carriers": "on or beside the defect", "lowest_of_the_charges_tried_at_fermi_levels": "above 3.48 eV", "formation_energy_in_r2scan_ev": 8.48, "correction_included_in_hse06_ev": -0.06, "bonds_of_the_added_Sn": "O at 2.00, O at 2.05, O at 2.09, O at 2.40, Hf at 3.04 Å", "unpaired_electrons_tried_in_either_method": [0, 2], "starts": {"HSE06": 1, "r²SCAN": 24}, "largest_force_ev_per_angstrom": 0.017, "relaxed_positions_of_atoms_that_moved_over_0.15_angstrom": {"Al3": [5.45, 3.56, 0.72], "Al5": [1.97, 4.38, 8.94], "Al15": [9.71, 2.34, 7.86], "Al19": [4.96, 3.9, 8.27], "Al20": [10.65, 3.78, 3.69], "Al22": [8.11, 4.91, 1.74], "Hf31": [6.74, 1.7, 6.02], "O42": [9.6, 1.59, 9.52], "O43": [5.42, 3.46, 9.94], "O45": [9.46, 3.9, -0.21], "O47": [1.9, 6.75, 0.88], "O57": [1.8, 4.01, 4.88], "O58": [4.47, 4.95, 0.92], "O64": [1.43, 4.16, 10.69], "O69": [-0.35, 8.8, 0.54], "O83": [0.17, 2.32, 1.1], "O85": [8.73, -0.04, 0.02], "O88": [2.9, 6.0, 9.2], "O89": [5.73, 2.33, 7.7], "O91": [-0.25, 1.56, 6.82], "O92": [1.91, 4.69, 7.21], "O95": [11.31, 2.96, 8.47], "O97": [8.99, 3.78, 2.9], "Sn112": [6.22, 1.62, 9.51]}}]}